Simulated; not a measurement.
{"formula": "Y6TeO12", "space_group": "R-3", "property": "point defect", "of": {"defect": "interstitial H"}, "method": {"name": "r²SCAN supercell at one k-point, searched from several starting structures in PBEsol, corrected for its size, and set against HSE06's band edges", "program": "VASP 6.6.1, with our DFT code for the band edges and the permittivity, and pydefect 0.10.1 for the correction", "known_error": "This sort of defect wasn't checked systematically, but donors' levels deeper than 0.1 eV were 0.4 eV from measured ones on average, and anion vacancies' 0.6 eV; formation energies were 0.5 eV off for Schottky and Frenkel pairs, nearly all in halides, and a like calculation of neutral oxygen vacancies was 0.8 eV off."}, "notes": ["Charges from +1 to −1 were calculated, in a supercell of 76 atoms whose images lie 9.8 Å apart. There, at one mean-value k-point, away from Γ, VASP relaxed twelve defect structures with PBEsol, and then, with r²SCAN, the best at each charge that the defect held. A relaxation stops, often at its first step in the second functional, once it is predicted to gain under 4 meV more in the first or 8 meV in the second, and that gain is counted. One that runs out of steps may have up to 50 meV left. The size correction (after Kumagai and Oba) uses a static permittivity of 13.5 to 14.3 by axis.", "Only its likeliest places were calculated, so a lower one may have been missed. Only the nearest neighbours are listed, so longer bonds may be left out. HSE06 often makes so wide a gap too narrow, by a few tenths of an eV or, in the widest, by over 2 eV, so levels may lie further from one edge or both than is given, and one just inside the true gap may be missed. The edges' error also passes into the formation energies of charged states, and of those with a shallow or localised carrier.", "The remaining notes are on the crystal's structure and ground state.", "The gap in r²SCAN is typically 20 to 30% too narrow, by our tests."], "caution": "Some of these results are doubtful; see the notes after them.", "structure": {"cell": {"a": 9.784, "c": 9.333}, "sites": [["Y", "18f", 0.0415, 0.2532, 0.6441], ["Te", "3a", 0, 0, 0], ["O", "18f", 0.0318, 0.2241, 0.4011], ["O", "18f", 0.0408, 0.185, 0.8888]], "relaxed_in": "r²SCAN", "starting_structure": "a calculated one from the Materials Project"}, "values": {"host_band_gap_eV": 4.75, "stable_charges": [1, -1], "further_charges_may_be_stable": true, "transition_levels": [{"charges": "+1/-1", "above_valence_band_eV": 3.47, "below_conduction_band_eV": 1.28}], "formation_energy_with_fermi_level_at_valence_band_top_eV": {"+1": -1.75, "-1": 5.19}, "formation_energy_with_fermi_level_in_mid_gap_eV": 0.62, "growth_for_these_energies": {"favours_the_defect": "most", "chemical_potentials_from_elements_at_0_K_eV": {"H": -0.71}, "in_equilibrium_with": ["H₂ gas at 1000 K and 1 bar"]}}, "ground_state": {"method": "r²SCAN", "program": "our DFT code", "energy_above_hull_meV_per_atom": 0, "magnetic_order": "none"}, "notes_on_the_results": {"notes": ["Aligned by the mean electrostatic potential, HSE06's valence-band top lies 0.77 eV below r²SCAN's, and its conduction-band bottom 0.33 eV above r²SCAN's, whose gap is 3.64 eV with the supercell's settings. These values leave out spin–orbit coupling, which hardly changes the ground state's gap. Unless it is said below, a deep level stays put while those edges move, so its depth changes by that edge's shift.", "The level (+1/−1) is where those two charges cross, but the charge 0 may be stable between them, since the search for a trapped electron found only one that has at most a quarter of its orbital on any one atom, and whose depth this method can't give. Such a carrier can still be a small polaron that one atom shares with its neighbours. By r²SCAN or r²SCAN+rVV10, with the self-interaction taken out, most that we examined had over two thirds of their orbital on seven atoms. The charge of −1 may not be stable at all, since the state at a charge of 0 may lie lower.", "At a charge of +1, it has 1 O at 1.00 Å. At a charge of −1, it has 1 O at 0.99 Å.", "In r²SCAN the lowest state at a charge of −1 came from the proton's own structure, and lies 0.02 eV below the best from the other starting structures. From +1 to that state the H stays bonded to O, and one Te–O bond lengthens from 1.96 to 2.31 Å.", "These further numbers aren't settled. A state at a charge of 0 isn't counted, since a carrier might trap itself more deeply. If it is counted, then by r²SCAN's own states, at +1, 0 and −1, the metastable (+1/0) lies 0.88 eV below the conduction-band bottom. At a charge of 0 the search for a trapped electron found one that is bound by 1.37 eV, but only 25% of it lies on its leading atom. The distortion that traps the electron costs 1.37 eV, so that its light would peak at 2.00 eV.", "H is bonded at −1 as it is at +1, so it isn't a hydride there, and the two electrons are on the host.", "H₂ is taken as no richer than at 1000 K and 1 bar, and all else is at 0 K. Steam and hydrogen's other gaseous compounds are counted only as solids at 0 K, so in a crystal that hydrogen reduces easily the true formation energy is higher. With the Fermi level less than 1.75 eV above the valence-band top its energy is below zero, so it would form until it had pushed the Fermi level back."]}, "run_times": {"this_property": ["Our DFT code, r²SCAN single point (19 atoms, 54 k-points): 10 s on 4 vCPUs (AMD EPYC).", "Our DFT code, HSE06 single point with band energies (19 atoms, 3×3×3 k-mesh, bands at 1 k-point): 40 s on 16 vCPUs (AMD EPYC).", "Our DFT code, r²SCAN single point with band energies (19 atoms, 100 k-points, bands at 4 k-points): 16 s on 4 vCPUs (AMD EPYC).", "Our DFT code, r²SCAN DFPT Γ-point phonons, permittivity and Born charges with their ground state (19 atoms, 54 k-points, further k-points of its own for the field's response): 41 s on 16 vCPUs (AMD EPYC).", "pydefect, finite-size charge corrections, 21 runs: 2 to 4 s each on 4 vCPUs (AMD EPYC), summing to 58 s.", "Its runs, timed or not, include those on the perfect crystal, and any on an element, but not those behind its hull of competing phases."]}}